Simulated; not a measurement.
{"formula": "Y2FeB6", "space_group": "Pbam", "property": "relaxed structure and formation energy", "method": {"name": "r²SCAN", "program": "dft", "known_error": "On alloys and other crystals with few anions or none in our tests, it missed measured formation enthalpies by 0.05 eV per atom and volumes by 1.5% on average. Its competing phases and elements may have used any of our builds. Put on one zero, their energies agreed within 0.13 meV per atom in nine of ten, but about one magnetic run in fifty ended in another state."}, "notes": ["A learned potential took the relaxation's first steps, and DFT finished it. No distortion of lower symmetry was looked for, except any that an order of spins or orbitals brings, so the crystal may be unstable against one.", "The hull is built from a list of measured and predicted phases of these elements, in the same method. Most of those were relaxed by a learned potential and then loosely by DFT, which in a few left the potential's cell as it was.", "In our tests the cohesive energies of 22 transition metals missed by 0.4 eV per atom on average, and a compound carries its elements' errors in proportion.", "The states at the Fermi level are averaged over about 0.1 eV.", "A label such as Y1 counts that element's sites, in the structure's order.", "The formation energy is relative to hcp Y (ferromagnetic in r²SCAN, unlike the real metal; the moments lower that metal by about 40 meV per Y atom), ferromagnetic bcc Fe and α-rhombohedral B.", "Our list of phases has no other structure of this formula, so none was compared.", "r²SCAN puts the magnetic metals Cr, Fe and Co too low in energy beside many of their compounds, so one that has been made can seem unstable, most of all where that element is among its competing phases. In our tests, the formation energies of CoSb, Co₂P, Zr₂Co, HfCo₂, FeGe, FeSi and Cr₃Si lay about 0.1 to 0.2 eV per atom above measured ones, but those of Pt's alloys with Cr or Fe (CrPt₃, FePt, FePt₃ and Fe₃Pt) lay about as far below."], "structure": {"cell": {"a": 9.106, "b": 11.454, "c": 3.554}, "sites": [["Y", "4g", 0.0566, 0.1288, 0], ["Y", "4g", 0.175, 0.4143, 0], ["Fe", "4g", 0.1386, 0.6791, 0], ["B", "4h", 0.0128, 0.2881, 0.5], ["B", "4h", 0.0545, 0.5685, 0.5], ["B", "4h", 0.1128, 0.9689, 0.5], ["B", "4h", 0.1333, 0.8133, 0.5], ["B", "4h", 0.211, 0.2328, 0.5], ["B", "4h", 0.2454, 0.5815, 0.5]], "relaxed_in": "r²SCAN", "before_relaxation": {"source": "a calculated one from the Open Quantum Materials Database", "space_group": "Pbam", "cell": {"a": 9.102, "b": 11.461, "c": 3.56}, "sites": [["Y", "4g", 0.0571, 0.1292, 0], ["Y", "4g", 0.1754, 0.4143, 0], ["Fe", "4g", 0.1381, 0.6791, 0], ["B", "4h", 0.0136, 0.2883, 0.5], ["B", "4h", 0.0541, 0.5682, 0.5], ["B", "4h", 0.1108, 0.9696, 0.5], ["B", "4h", 0.1325, 0.8139, 0.5], ["B", "4h", 0.2112, 0.2334, 0.5], ["B", "4h", 0.2457, 0.5816, 0.5]]}}, "values": {"formation_energy_eV_per_atom": -0.599, "energy_above_hull_meV_per_atom": 8, "cohesive_energy_eV_per_atom": 6.16, "band_gap_eV": 0.0, "states_at_fermi_level_per_eV_per_atom": 0.11, "unenhanced_sommerfeld_coefficient_mJ_per_K2_per_mol_of_atoms": 0.27, "density_g_per_cm3": 5.35, "volume_Å3_per_atom": 10.3, "magnetic_order": "none", "dimensions_of_bonding": 3, "is_polar": false, "nearest_neighbours_Å": {"B–B": 1.69, "Fe–B": 2.28, "Y–B": 2.56}, "neighbours": {"Y1": "12 B at 2.56 to 2.61 Å, 2 Fe at 2.83 and 2.84 Å and 6 Y at 3.13 to 3.55 Å", "Y2": "14 B at 2.69 to 2.75 Å, 3 Fe (2 at 3.05 and 1 at 3.18 Å) and 5 Y at 3.44 to 3.55 Å", "Fe": "10 B at 2.28 to 2.35 Å and 5 Y at 2.83 to 3.18 Å", "B1 and B5": "3 B at 1.69 to 1.91 Å, 2 Fe at 2.28 to 2.33 Å and 4 Y at 2.56 to 2.75 Å", "B2 and B6": "3 B at 1.74 to 1.86 Å, 2 Fe at 2.31 Å and 4 Y at 2.59 to 2.75 Å", "B3": "2 B at 1.79 and 1.83 Å (129° apart) and 6 Y (2 at 2.60, 2 at 2.61 and 2 at 2.70 Å)", "B4": "3 B (1 at 1.69, 1 at 1.77 and 1 at 1.79 Å), 2 Fe at 2.35 Å and 4 Y (2 at 2.57 and 2 at 2.75 Å)"}, "shortest_distances_of_other_pairs_Å": {"Fe–Fe": 3.55}, "lowest_mixture_of_other_formulas": [{"formula": "Y2B5", "space_group": "P2_1/c", "share_of_atoms": 0.518, "formation_energy_eV_per_atom": -0.668, "structure_is_by_analogy": true}, {"formula": "YFeB4", "space_group": "Pbam", "share_of_atoms": 0.444, "formation_energy_eV_per_atom": -0.586, "structure_is_from": "the Materials Project"}, {"formula": "Fe", "share_of_atoms": 0.037}], "energy_above_that_mixture_meV_per_atom": 8}, "notes_on_the_results": {"notes": ["The relaxed crystal is itself among the listed phases, one built by analogy with a form of Lu₂FeB₆.", "No lower state came from starting with parallel or opposed spins."]}, "run_times": {"relaxation_and_ground_state": ["The learned potential PET-OMat, first guess at the structure, which DFT may not use (36 atoms): 14 s on 4 vCPUs (AMD EPYC).", "r²SCAN single point, 20 runs: from 5 s (36 atoms, 108 k-points, light settings) to 2.0 min (72 atoms, 54 k-points, spin-polarised, light settings) on 16 vCPUs, summing to 9.7 min.", "r²SCAN relaxation, 7 runs: from 19 s (36 atoms, 108 k-points, 6 steps) to 2.0 min (36 atoms, 96 k-points, spin-polarised, 9 steps) on 16 vCPUs, summing to 7.0 min.", "r²SCAN single point with band energies (36 atoms, 144 k-points, bands at 132 k-points): 22 s on 16 vCPUs (AMD EPYC).", "Together these used 4.6 vCPU-hours."]}}